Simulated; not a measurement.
{"formula": "Co2Ta2O7", "space_group": "C2/m", "property": "phonon spectrum", "method": {"name": "harmonic phonons by finite displacements in r²SCAN+U", "program": "Our DFT code for the forces and phonopy 4.13 for the dynamical matrices, with our own scripts for the force constants, their interpolation and the sums", "known_error": "In our tests of r²SCAN, 11 of 136 crystals with a measured structure had an imaginary mode, and in 7 crystals whose lowest mode was at 20i to 73i cm⁻¹, VASP's lay within 9 cm⁻¹ of it. Those tests had phonopy's usual interpolation, and not this one, which hasn't been tested against measurement. It's least sure for the softest sound waves, which it can make too stiff or too soft, above all in layers, chains or molecules."}, "notes": ["The force constants are from frozen waves at 6 distinct wavevectors, on a superlattice that is at least 10 Å across.", "The LO–TO splitting is from Born charges and ε∞ found by perturbation theory in our DFT code with PBEsol+U, on the crystal as relaxed in PBEsol+U, with a U of 3.32 eV on Co, so the longitudinal modes and the highest frequency are less sure than the rest.", "The optical frequencies at Γ are without the shift of the longitudinal modes.", "The zone's boundary is listed only where a wave doubles the cell.", "A negative frequency is an imaginary one.", "Wavevectors q are in the reciprocal axes of the conventional cell. After ≡ comes the shortest equivalent one.", "The values leave out spin–orbit coupling.", "The remaining notes are on the crystal's structure and ground state.", "In our tests on oxides, the gap in r²SCAN with a U missed measured ones by 0.5 eV on average, and was about as often too wide as too narrow.", "r²SCAN+U can choose the wrong magnetic order, or give one to a crystal that really has none."], "caution": "Some of these results are doubtful; see the notes after them.", "structure": {"cell": {"a": 6.596, "b": 8.561, "c": 5.31, "beta": 100.41}, "sites": [["Co", "4g", 0, 0.3097, 0], ["Ta", "4i", 0.2579, 0, 0.3972], ["O", "2c", 0, 0, 0.5], ["O", "4i", 0.4403, 0, 0.7265], ["O", "8j", 0.2265, 0.1825, 0.2106]], "relaxed_in": "r²SCAN+U (U = 2.3 eV on Co)", "starting_structure": "a guess, made by putting other elements into a known structure and scaling its cell"}, "values": {"has_imaginary_modes": true, "most_imaginary_frequency_cm-1": -95, "most_imaginary_at": "q = (0, 0, 1/2)", "highest_frequency_cm-1": 1009, "optical_frequencies_at_gamma_cm-1": [-78, 38, 52, 116, 123, 147, 170, 180, 184, 200, 218, 230, 239, 261, 276, 305, 311, 317, 324, 375, 392, 450, 459, 583, 667, 712, 729, 783, 871, 945], "highest_longitudinal_frequency_at_gamma_cm-1": 1008, "frequencies_at_zone_boundary_cm-1": {"q = (0, 0, 1/2)": [-95, 38, 53, 57, 63, 122, 123, 146, 167, 176, 180, 180, 217, 217, 228, 252, 254, 269, 276, 314, 322, 352, 393, 396, 439, 449, 614, 669, 724, 773, 843, 857, 952], "q = (1, 0, 1/2) ≡ (0, 1, 1/2)": [-71, 66, 69, 82, 93, 94, 103, 128, 144, 152, 161, 200, 224, 233, 250, 276, 277, 291, 294, 320, 323, 344, 393, 398, 417, 462, 619, 639, 712, 739, 838, 879, 950], "q = (1, 0, 0) ≡ (0, 1, 0)": [-67, 7, 70, 75, 97, 105, 117, 145, 152, 169, 180, 206, 206, 220, 240, 256, 277, 283, 287, 301, 342, 352, 354, 391, 433, 456, 590, 686, 703, 773, 853, 861, 954], "q = (1/2, 1/2, 1/2)": [-60, -42, 60, 65, 85, 113, 122, 141, 164, 175, 181, 200, 217, 222, 234, 256, 262, 284, 292, 320, 332, 346, 395, 408, 430, 447, 610, 658, 720, 789, 802, 864, 977], "q = (1/2, 1/2, 0)": [-57, 24, 32, 57, 82, 112, 114, 131, 151, 163, 186, 202, 212, 226, 240, 246, 268, 282, 304, 308, 340, 343, 372, 389, 446, 459, 626, 669, 727, 760, 824, 860, 994]}, "dispersion_cm-1": {"(ζ, 0, 0)": {"ζ = 0": [-78, 0, 0, 0, 52, 78, 116, 132, 147, 170, 180, 200, 215, 230, 239, 255, 261, 276, 305, 317, 324, 375, 392, 393, 450, 459, 661, 667, 712, 754, 783, 871, 1003], "ζ = 1/2*": [-80, 27, 49, 79, 89, 98, 115, 132, 140, 149, 183, 209, 225, 225, 241, 255, 276, 284, 296, 312, 317, 370, 384, 388, 446, 447, 630, 678, 708, 767, 817, 862, 997], "ζ = 1": [-67, 7, 70, 75, 97, 105, 117, 145, 152, 169, 180, 206, 206, 220, 240, 256, 277, 283, 287, 301, 342, 352, 354, 391, 433, 456, 590, 686, 703, 773, 853, 861, 954]}, "(0, ζ, 0)": {"ζ = 0": [-78, 0, 0, 0, 38, 66, 116, 123, 147, 170, 184, 190, 200, 218, 230, 240, 261, 276, 305, 311, 317, 335, 375, 392, 450, 478, 583, 667, 729, 783, 846, 871, 945], "ζ = 1/2*": [-53, -22, 48, 59, 69, 108, 119, 132, 150, 169, 182, 196, 209, 215, 230, 245, 262, 286, 297, 309, 310, 353, 363, 392, 451, 461, 586, 676, 716, 779, 849, 868, 951], "ζ = 1": [-67, 7, 70, 75, 97, 105, 117, 145, 152, 169, 180, 206, 206, 220, 240, 256, 277, 283, 287, 301, 342, 352, 354, 391, 433, 456, 590, 686, 703, 773, 853, 861, 954]}, "(0, 0, ζ)": {"ζ = 0": [-78, 0, 0, 0, 52, 68, 116, 147, 154, 170, 180, 194, 200, 223, 230, 239, 261, 276, 305, 317, 322, 324, 381, 392, 450, 459, 633, 667, 712, 783, 827, 871, 946], "ζ = 1/4*": [-88, 26, 38, 62, 69, 79, 130, 147, 155, 155, 187, 190, 213, 220, 222, 258, 258, 272, 292, 298, 328, 343, 387, 393, 450, 451, 623, 668, 718, 778, 834, 865, 950], "ζ = 1/2": [-95, 38, 53, 57, 63, 122, 123, 146, 167, 176, 180, 180, 217, 217, 228, 252, 254, 269, 276, 314, 322, 352, 393, 396, 439, 449, 614, 669, 724, 773, 843, 857, 952]}}, "density_of_states": {"bin_width_cm-1": 100, "percent_of_modes": [13, 19, 22, 15, 7, 1, 5, 6, 6, 3, 0], "percent_imaginary": 3.6}, "mean_frequency_cm-1": null, "zero_point_energy_meV_per_atom": null, "vibrational_entropy_J_per_K_mol_atoms": null, "isochoric_heat_capacity_J_per_K_mol_atoms": null}, "ground_state": {"method": "r²SCAN+U", "program": "our DFT code", "energy_above_hull_meV_per_atom": 107, "magnetic_order": "antiferromagnetic"}, "notes_on_the_results": {"notes": ["For the interpolation, each force constant, apart from the dipoles' part, which is summed by Ewald's method, is shared among its pair's periodic images, with weights that fall as the seventh power of their distance, and the shares are then adjusted to meet Born and Huang's conditions of rotational invariance and zero stress. That leaves the modes at the superlattice's own wavevectors as they were calculated.", "There are imaginary modes at 6 of the 6 wavevectors that were calculated. The lowest calculated mode is 95i cm⁻¹ at q = (0, 0, 1/2). It has 38% of its kinetic energy on Co, 32% on O and 30% on Ta. So the crystal would distort at 0 K, unless zero-point motion prevents it. Heat can make such a structure stable, which harmonic phonons can't show.", "The sums over the modes don't count as values, since they need every mode to be real. With every imaginary mode, which is 3.6% of all, taken as a real one of the same size, the sums over the zone give a mean frequency of 340 cm⁻¹, a zero-point energy of 63.2 meV per atom, and at 298 K an entropy of 24.2 and a heat capacity of 19.4 J/(K·mol of atoms). The lowest gap in the spectrum runs from 478 to 583 cm⁻¹.", "The forces are those of its calculated antiferromagnetic order at 0 K.", "The dispersion's lines are in the reciprocal axes of the conventional cell, and run from Γ up to the wave that doubles the primitive cell. A point with * is interpolated, which is least sure for the lowest branches, and can make a real mode imaginary, or an imaginary one real. At ζ = 0 the longitudinal modes have their shift for that direction."]}, "run_times": {"this_property": ["Our DFT code, r²SCAN+U single point, 90 runs (spin-polarised): from 15 s (22 atoms, 64 k-points) to 71 s (44 atoms, 32 k-points) on 16 vCPUs, summing to 63 min.", "Our DFT code, PBEsol+U single point, 4 runs (22 atoms, spin-polarised): from 11 s (20 k-points, light settings) to 21 s (36 k-points) on 4 vCPUs (AMD EPYC), summing to 60 s.", "Our DFT code, PBEsol+U single point (22 atoms, 126 k-points, spin-polarised): 15 s on 16 vCPUs (AMD EPYC).", "Our DFT code, PBEsol+U search for the lowest filling of the orbitals, 2 runs (22 atoms, 12 k-points, spin-polarised, light settings): 14 to 67 s each on 4 vCPUs (AMD EPYC).", "Our DFT code, PBEsol+U relaxation (22 atoms, 36 k-points, spin-polarised, 7 steps): 14 s on 16 vCPUs (AMD EPYC).", "Our DFT code, PBEsol+U single point with band energies, 2 runs (22 atoms, 126 k-points, spin-polarised): 13 s (bands at 5 k-points) and 25 s (bands at 98 k-points) on 16 vCPUs (AMD EPYC).", "Our DFT code, PBEsol+U DFPT permittivity and Born charges with their ground state (22 atoms, 48 k-points, 192-point k-mesh for the field's response in a reduced basis, spin-polarised): 5.8 min on 16 vCPUs (AMD EPYC).", "phonopy, phonon spectrum and thermal properties from given force constants (11 atoms): 4 s on 4 vCPUs (AMD EPYC).", "phonopy, phonon spectrum and thermal properties from given force constants (11 atoms): 22 s on 1 vCPU (Intel Xeon).", "phonopy, phonon density of states from given force constants (11 atoms): 7 s on 1 vCPU (Intel Xeon).", "phonopy, phonon dispersion from given force constants (11 atoms): 1 s on 1 vCPU (Intel Xeon).", "Together these used 19 vCPU-hours."]}}